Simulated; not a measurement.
{"formula": "MoPd3Pt12", "space_group": "P4/mmm", "property": "Bader charges", "method": {"name": "r²SCAN, with Bader's analysis of the density", "program": "our DFT code", "known_error": "In our tests on over 100 crystals, our DFT code's and VASP's mean charges of an element differed by 0.01 e in the median, and by about 0.3 e at most, in perchlorates, where our DFT code's match a calculation with all the electrons."}, "notes": ["Sites are numbered by element in the order of the structure's list, and are given only where an element's atoms differ by 0.05 e or more.", "A Bader charge is not an oxidation state: in a salt it's usually smaller, and in an alloy it also counts how the atoms share the space.", "Our own script averages the atoms' charges, and gives any maximum of the density on a bond between two like atoms of a non-metal or metalloid to those atoms.", "Electrons between the atoms, as in an electride, count as an atom's unless the density has a maximum there.", "The values leave out spin–orbit coupling."], "caution": "The crystal's structure or ground state is in some doubt; see the notes after the results.", "structure": {"cell": {"a": 3.926, "c": 15.742}, "sites": [["Mo", "1a", 0, 0, 0], ["Pd", "1b", 0, 0, 0.5], ["Pd", "2g", 0, 0, 0.2498], ["Pt", "1c", 0.5, 0.5, 0], ["Pt", "1d", 0.5, 0.5, 0.5], ["Pt", "2h", 0.5, 0.5, 0.2492], ["Pt", "4i", 0, 0.5, 0.1213], ["Pt", "4i", 0, 0.5, 0.3753]], "relaxed_in": "r²SCAN", "starting_structure": "a calculated one from the Alexandria database"}, "values": {"mean_charges_e": {"Mo": 1.32, "Pd": 0.16, "Pt": -0.15}, "charges_of_unlike_sites_e": {"Pd1": 0.2, "Pd2": 0.14, "Pt1": -0.34, "Pt2": -0.06, "Pt3": -0.09, "Pt4": -0.24, "Pt5": -0.07}, "mean_basin_volumes_Å3": {"Mo": 11.9, "Pd": 13.6, "Pt": 15.8}}, "ground_state": {"method": "r²SCAN", "program": "our DFT code", "energy_above_hull_meV_per_atom": 17, "magnetic_order": "ferrimagnetic", "kind_of_order_is_decided_in_this_method": false}, "notes_on_the_results": {"notes": ["The remaining notes are on the crystal's structure and ground state.", "The magnetic order is undecided, since the lowest states are too close to rank with confidence. DFT often gives a metal weak moments that the real one lacks, so this one's may not be real.", "The moments vanish in a run with spin–orbit coupling, so the magnetic order that is given may exist only without it."]}, "run_times": {"this_property": ["Our DFT code, r²SCAN single point with Bader charges (16 atoms, 1,152 k-points, spin-polarised): 85 s on 16 vCPUs (AMD EPYC)."]}}